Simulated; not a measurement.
{"property": "hyperfine couplings of a paramagnetic defect, as ESR and ENDOR would see them", "host": "hafnon, HfSiO₄", "formula": "HfSiO4", "defect": "Al on a site of Si next to an interstitial H", "symbol": "Al_Si–H_i", "charge": 1, "spin_S": "1/2", "method": "Every coupling is calculated by DFT, and not measured, in the plane-wave PAW program VASP 6.6.1 (a patched build), with the tensors as in Szász, Hornos, Marsman and Gali (Phys. Rev. B 88, 075202). Each is under its method's name: the screened hybrid HSE06; DD-PBE0, an unscreened hybrid with a share of 1/ε∞ = 0.269 of exact exchange (with ε∞ from r²SCAN in our DFT code); the meta-GGA r²SCAN; or the GGA PBEsol. With less exact exchange a trapped carrier tends to spread further. The cell has 180 sites, on r²SCAN's lattice from our DFT code, with the Γ point alone, a cutoff of 400 eV and the PAW files Al_GW, H, Hf_sv, O and Si_GW. The starting structure and the spin came from an earlier search over sites, shapes and spins, in r²SCAN and HSE06 in our DFT code. HSE06 relaxed it at that spin, aiming at forces under 0.05 eV/Å. Each method was then made self-consistent at that one structure and spin, from HSE06's orbitals. The contact term includes VASP's perturbative term for the core's polarisation at O, which VASP finds with a GGA's potential in every method. It leaves out the frozen core's polarisation at Al, Hf and Si. No quadrupole coupling is given for Hf, as the field gradient there depends too much on the PAW file or on spin–orbit coupling. The calculation is scalar-relativistic, with no spin–orbit coupling, and so has no g shift and no orbital term. It has no vibrations either. Nuclear spins, moments and abundances are from EasySpin's table, after Stone (IAEA INDC(NDS)-0658 and 0650).", "lab_check": "For nuclei other than transition-metal guests' own, the method passed its check against 73 measured couplings of 45 centres: HSE06's median error in a coupling's size was 7%, with 65 within 30%. DD-PBE0's was 7%, r²SCAN's 10% and PBEsol's 19%. HSE06's median error in 16 measured quadrupole couplings' sizes was 8%, and 58 of 71 centres had the point group of their source's model. Signs weren't checked, and many of the measured values were read from abstracts or from others' tables. Another 8 measured centres have no finished calculation.", "known_error": "In tests in HSE06 on a few centres, the largest coupling of the atom with the most spin changed by up to 7% in a cell twice as large (5 centres, in SiC, AlN, Si₃N₄ and HfO₂), by up to 3% with a higher cutoff and finer grids (9 centres), and by under 1% when relaxed further (10). In the first two of those tests, weaker couplings changed by up to 11% and 6%. All of those were at the Γ point. For five more centres in smaller cells of InGaZnO₄, In₂O₃ and ZnO, three of them at a mean-value point, the higher cutoff and finer grids changed none by over 4%. In narrower gaps the spin reaches further, and the errors are larger: for Se⁺ in Si, in PBEsol, 512 sites on a mesh changed the nearest Si's coupling by about 20%, and a weaker one by over a factor of two. Each PAW file was tested on a few small radicals or free ions, against all-electron X2C in PySCF in the same functional, with the coupling's operator by our own code. Each isotope below has VASP's error in a for the worst test with s-like spin, and for the worst with pure p or d spin, whose a comes from polarisation alone, where there was such a test. Those errors are percentages of the all-electron HSE06 value, and a positive one lies on the side away from zero. With p or d spin, much of r²SCAN's and PBEsol's difference from HSE06 in a is this error in the core's treatment, so b and the atoms' spins compare the functionals more fairly. The field gradients weren't tested in that way. Quadrupole couplings of B, Zn, Ga, Ge and In may be somewhat off. Searching 61 defects again, with three times the random moves, found a lower state at 7 of their 183 stable charges (4%).", "definitions": "Couplings are for H = S·A·I, with the state's whole spin S, and include the sign of the isotope's magnetic moment. The isotropic part a is the contact term. The axial part b is half of the dipolar principal value of largest size, so an axial tensor has a + 2b along its axis and a − b across it. At g = 2, 28.0 MHz splits a line by 1 mT. Vzz is the electric field gradient's principal value of largest size, and η is |Vxx − Vyy|/|Vzz|. In the methods other than HSE06, b and Vzz are from the principal values whose axes lie nearest to HSE06's. An atom's spin is the net spin, in electrons, of all the space that is nearer to it than to any other atom, so a vacancy's is shared among its neighbours. The parts by angular momentum are those within its PAW sphere, which misses much of a diffuse orbital and can take in some of a neighbour's. Places are in Å from the defect's middle. They and the axes are in the Cartesian frame of the primitive cell below. A small v is a vacancy.", "notes": ["The quadrupole coupling of Al may be somewhat too small, through its PAW file."], "structure_in_HSE06": {"in_words": "One H lies between the sites, with 1 O at 0.98 Å. One Al lies on a 4-fold site of Si, with 4 O at 1.68 to 1.81 Å. Those two atoms are 2.24 Å apart.", "atoms_as_element_x_y_z_spin": ["H -0.73 0.71 0.47 0.00", "Al 0.73 -0.71 -0.47 0.00", "O -0.67 -0.27 0.54 0.01", "O 0.58 -1.84 -1.71 0.01", "O 1.87 -0.59 0.76 0.01", "O 0.70 0.69 -1.61 0.83", "O -0.60 2.59 -0.06 0.02", "O 0.63 1.53 2.11 0.00", "O -2.69 1.51 1.42 0.00", "O -2.74 0.68 -0.88 0.00", "Si 0.63 2.74 1.02 0.00", "Hf -2.81 -0.57 1.04 0.00", "Hf 0.67 -0.53 2.58 0.00", "O -1.47 -0.56 2.89 0.00"]}, "spin_on_all_atoms_by_element": {"HSE06": {"Al": 0.0, "H": 0.0, "Hf": -0.02, "O": 1.02, "Si": 0.0}, "DD-PBE0": {"Al": 0.0, "H": 0.0, "Hf": -0.02, "O": 1.02, "Si": 0.0}, "r²SCAN": {"Al": -0.01, "H": 0.0, "Hf": -0.03, "O": 1.04, "Si": -0.01}, "PBEsol": {"Al": 0.0, "H": 0.0, "Hf": -0.03, "O": 1.03, "Si": -0.01}}, "isotopes": {"²⁷Al": {"I": "5/2", "γ/2π_MHz/T": 11.103, "Q_barn": 0.1466, "natural_abundance_percent": 100.0, "tests_on_radicals": {"with s-like spin": {"all_electron_a_in_HSE06_MHz": 640, "VASP's_error_percent": {"HSE06": -1, "r²SCAN": -5, "PBEsol": 0}}, "with pure p spin": {"all_electron_a_in_HSE06_MHz": -118, "VASP's_error_percent": {"HSE06": 4, "r²SCAN": 11, "PBEsol": -4}}, "VASP's_error_in_b_in_HSE06_percent": 0}}, "¹H": {"I": "1/2", "γ/2π_MHz/T": 42.577, "natural_abundance_percent": 99.9885, "tests_on_radicals": {"with s-like spin": {"all_electron_a_in_HSE06_MHz": 1440, "VASP's_error_percent": {"HSE06": 0, "r²SCAN": 1, "PBEsol": 0}}}}, "¹⁷O": {"I": "5/2", "γ/2π_MHz/T": -5.774, "Q_barn": -0.0256, "natural_abundance_percent": 0.038, "tests_on_radicals": {"with s-like spin": {"all_electron_a_in_HSE06_MHz": -275, "VASP's_error_percent": {"HSE06": 3, "r²SCAN": 15, "PBEsol": 6}}, "with pure p spin": {"all_electron_a_in_HSE06_MHz": -58.8, "VASP's_error_percent": {"HSE06": 5, "r²SCAN": 69, "PBEsol": 19}}, "VASP's_error_in_b_in_HSE06_percent": 2}}, "¹⁷⁷Hf": {"I": "7/2", "γ/2π_MHz/T": 1.728, "Q_barn": 3.37, "natural_abundance_percent": 18.6, "tests_on_radicals": {"with pure d spin": "none", "with s-like spin": {"all_electron_a_in_HSE06_MHz": 511, "VASP's_error_percent": {"HSE06": 10, "r²SCAN": 10, "PBEsol": 12}}, "VASP's_error_in_b_in_HSE06_percent": -7}}, "²⁹Si": {"I": "1/2", "γ/2π_MHz/T": -8.465, "natural_abundance_percent": 4.6832, "tests_on_radicals": {"with s-like spin": {"all_electron_a_in_HSE06_MHz": -416, "VASP's_error_percent": {"HSE06": 1, "r²SCAN": -5, "PBEsol": 2}}, "with pure p spin": {"all_electron_a_in_HSE06_MHz": -145, "VASP's_error_percent": {"HSE06": 3, "r²SCAN": -15, "PBEsol": 8}}, "VASP's_error_in_b_in_HSE06_percent": -1}}}, "about_the_shells": "No symmetry was imposed on the runs. The approximate point group has those of the crystal's operations that keep the nearby atoms within 0.07 Å (0.2 Å in a flexible network, if its bonds match), and the main spins and their couplings within 15%, in HSE06 or on a mesh if one was run. Spins and tensors are averaged over it, since the supercell and its k-point often have less symmetry than the defect. Where they split like nuclei by more than that, the group found is too low. A shell is the nuclei of one element that lie about as far from the defect's middle and whose principal values match within about 5% of the largest, by symmetry or by chance. Its values are their mean, and its place, neighbours and axis are those of one of them. Only the defect's own atoms, those with the most spin and the most strongly coupled are given, and none that lies nearly as close to the defect's image in the next cell. The values are for one frozen structure, whose spin can be gathered on fewer atoms than ESR finds. A real centre that hops or tunnels between like distortions shows their average, and one on another of the host's sites may differ.", "approximate_point_group": "C1", "shells": [{"nucleus": "²⁷Al", "count": 1, "role": "the defect's own", "place_Å": "0.73 -0.71 -0.47", "from_the_nearest_atom_with_the_most_spin_Å": 1.81, "neighbours": "4 O at 1.68 to 1.81 Å", "spin_on_each_atom": {"HSE06": -0.004, "DD-PBE0": -0.003, "r²SCAN": -0.005, "PBEsol": -0.002}, "spin_in_its_sphere_in_HSE06": {"s": -0.002, "p": -0.005, "d": 0.001}, "isotropic_a_MHz": {"HSE06": -20.7, "DD-PBE0": -20.9, "r²SCAN": -20.2, "PBEsol": -15.1}, "axial_b_MHz": {"HSE06": 1.47, "DD-PBE0": 1.48, "r²SCAN": 1.15, "PBEsol": 0.85}, "principal_values_in_HSE06_MHz": [-22.6, -21.8, -17.8], "axis_of_b_in_HSE06": "0.09 -0.70 0.71", "quadrupole_coupling_eQVzz/h_MHz": {"HSE06": -19.5, "DD-PBE0": -19.6, "r²SCAN": -18.1, "PBEsol": -17.6}, "η_in_HSE06": 0.59}, {"nucleus": "¹H", "count": 1, "role": "the defect's own", "place_Å": "-0.73 0.71 0.47", "from_the_nearest_atom_with_the_most_spin_Å": 2.52, "neighbours": "1 O at 0.98 Å and 1 Hf at 2.51 Å", "spin_on_each_atom": {"HSE06": 0.0, "DD-PBE0": 0.0, "r²SCAN": 0.0, "PBEsol": 0.001}, "isotropic_a_MHz": {"HSE06": 0.47, "DD-PBE0": 0.47, "r²SCAN": 0.73, "PBEsol": 0.89}, "axial_b_MHz": {"HSE06": 3.78, "DD-PBE0": 3.87, "r²SCAN": 2.93, "PBEsol": 2.0}, "principal_values_in_HSE06_MHz": [8.04, -4.84, -1.79], "axis_of_b_in_HSE06": "-0.51 0.04 0.86"}, {"nucleus": "¹⁷O", "count": 1, "role": "the one with the most spin in HSE06", "place_Å": "0.70 0.69 -1.61", "neighbours": "1 Al at 1.81 Å and 2 Hf at 2.20 to 2.33 Å", "spin_on_each_atom": {"HSE06": 0.834, "DD-PBE0": 0.85, "r²SCAN": 0.674, "PBEsol": 0.466}, "spin_in_its_sphere_in_HSE06": {"s": 0.012, "p": 0.667}, "isotropic_a_MHz": {"HSE06": -48.9, "DD-PBE0": -50.2, "r²SCAN": -82.0, "PBEsol": -18.7}, "core's_part_of_a_in_HSE06_MHz": 105, "axial_b_MHz": {"HSE06": -125, "DD-PBE0": -127, "r²SCAN": -102, "PBEsol": -68.1}, "principal_values_in_HSE06_MHz": [-298, 76.8, 74.9], "axis_of_b_in_HSE06": "0.99 -0.02 -0.13", "quadrupole_coupling_eQVzz/h_MHz": {"HSE06": -14.3, "DD-PBE0": -14.7, "r²SCAN": -11.1, "PBEsol": -6.49}, "η_in_HSE06": 0.18}, {"nucleus": "¹⁷O", "count": 1, "place_Å": "2.64 -0.50 -3.01", "from_the_nearest_atom_with_the_most_spin_Å": 2.67, "neighbours": "1 Si at 1.63 Å and 2 Hf at 2.12 to 2.33 Å", "spin_on_each_atom": {"HSE06": 0.058, "DD-PBE0": 0.054, "r²SCAN": 0.075, "PBEsol": 0.073}, "spin_in_its_sphere_in_HSE06": {"s": 0.002, "p": 0.052}, "isotropic_a_MHz": {"HSE06": -9.62, "DD-PBE0": -9.83, "r²SCAN": -11.8, "PBEsol": -4.9}, "core's_part_of_a_in_HSE06_MHz": 8.51, "axial_b_MHz": {"HSE06": -10.4, "DD-PBE0": -9.83, "r²SCAN": -12.9, "PBEsol": -11.6}, "principal_values_in_HSE06_MHz": [-30.5, 0.91, 0.73], "axis_of_b_in_HSE06": "-0.59 0.62 0.52", "quadrupole_coupling_eQVzz/h_MHz": {"HSE06": 3.17, "DD-PBE0": 3.16, "r²SCAN": 2.83, "PBEsol": 2.44}, "η_in_HSE06": 0.64}, {"nucleus": "¹⁷⁷Hf", "count": 1, "place_Å": "0.61 2.85 -2.02", "from_the_nearest_atom_with_the_most_spin_Å": 2.2, "neighbours": "8 O at 2.05 to 2.31 Å", "spin_on_each_atom": {"HSE06": -0.009, "DD-PBE0": -0.009, "r²SCAN": -0.011, "PBEsol": -0.007}, "spin_in_its_sphere_in_HSE06": {"p": -0.001, "d": -0.009}, "isotropic_a_MHz": {"HSE06": -13.8, "DD-PBE0": -13.9, "r²SCAN": -12.9, "PBEsol": -9.29}, "axial_b_MHz": {"HSE06": -0.77, "DD-PBE0": -0.8, "r²SCAN": -0.64, "PBEsol": -0.39}, "principal_values_in_HSE06_MHz": [-15.3, -13.2, -12.8], "axis_of_b_in_HSE06": "-0.08 0.97 -0.24"}, {"nucleus": "¹⁷O", "count": 1, "place_Å": "-0.60 2.59 -0.06", "from_the_nearest_atom_with_the_most_spin_Å": 2.77, "neighbours": "1 Si at 1.64 Å and 2 Hf at 2.17 to 2.31 Å", "spin_on_each_atom": {"HSE06": 0.023, "DD-PBE0": 0.021, "r²SCAN": 0.033, "PBEsol": 0.032}, "spin_in_its_sphere_in_HSE06": {"s": 0.001, "p": 0.021}, "isotropic_a_MHz": {"HSE06": -4.34, "DD-PBE0": -4.31, "r²SCAN": -5.85, "PBEsol": -2.8}, "core's_part_of_a_in_HSE06_MHz": 3.4, "axial_b_MHz": {"HSE06": -4.39, "DD-PBE0": -4.11, "r²SCAN": -5.88, "PBEsol": -5.26}, "principal_values_in_HSE06_MHz": [-13.1, 0.12, -0.01], "axis_of_b_in_HSE06": "-0.39 0.75 0.54", "quadrupole_coupling_eQVzz/h_MHz": {"HSE06": -2.38, "DD-PBE0": -2.39, "r²SCAN": -2.18, "PBEsol": -2.16}, "η_in_HSE06": 0.37}, {"nucleus": "¹⁷O", "count": 1, "place_Å": "-1.45 -0.49 -3.02", "from_the_nearest_atom_with_the_most_spin_Å": 2.83, "neighbours": "1 Si at 1.63 Å and 2 Hf at 2.11 to 2.31 Å", "spin_on_each_atom": {"HSE06": 0.022, "DD-PBE0": 0.021, "r²SCAN": 0.032, "PBEsol": 0.035}, "spin_in_its_sphere_in_HSE06": {"s": 0.001, "p": 0.021}, "isotropic_a_MHz": {"HSE06": -3.87, "DD-PBE0": -3.94, "r²SCAN": -4.78, "PBEsol": -2.03}, "core's_part_of_a_in_HSE06_MHz": 3.38, "axial_b_MHz": {"HSE06": -4.35, "DD-PBE0": -4.13, "r²SCAN": -5.77, "PBEsol": -5.62}, "principal_values_in_HSE06_MHz": [-12.6, 0.54, 0.43], "axis_of_b_in_HSE06": "0.63 0.61 0.49", "quadrupole_coupling_eQVzz/h_MHz": {"HSE06": 2.95, "DD-PBE0": 2.95, "r²SCAN": 2.62, "PBEsol": 2.35}, "η_in_HSE06": 0.94}, {"nucleus": "²⁹Si", "count": 1, "place_Å": "3.89 -0.53 -1.96", "from_the_nearest_atom_with_the_most_spin_Å": 3.43, "neighbours": "4 O at 1.62 to 1.63 Å", "spin_on_each_atom": {"HSE06": -0.001, "DD-PBE0": -0.001, "r²SCAN": -0.001, "PBEsol": -0.001}, "spin_in_its_sphere_in_HSE06": {"p": -0.001}, "isotropic_a_MHz": {"HSE06": 2.23, "DD-PBE0": 2.11, "r²SCAN": 3.21, "PBEsol": 3.07}, "axial_b_MHz": {"HSE06": -0.36, "DD-PBE0": -0.36, "r²SCAN": -0.3, "PBEsol": -0.2}, "principal_values_in_HSE06_MHz": [2.65, 2.51, 1.51], "axis_of_b_in_HSE06": "0.93 -0.38 -0.03"}], "agreement_between_methods": {"about": "Each is against HSE06. The overlap is 1 − Σ|s − s′|/Σ(|s| + |s′|) over all atoms, and is 1 where their spins are the same. The counts and the mean are over the shells above that have a principal value of 5 MHz or more in HSE06, and the mean is of the changes' sizes, in the principal value whose axis lies nearest to that of HSE06's largest. DD-PBE0 has nearly HSE06's share of exact exchange in this host, so their agreement is little test.", "DD-PBE0": {"overlap_of_the_atoms'_spins": 0.98, "shells_with_the_same_sign_of_a": "7 of 7", "same_strongest_shell": true, "mean_change_in_the_largest_principal_value_percent": 2}, "r²SCAN": {"overlap_of_the_atoms'_spins": 0.83, "shells_with_the_same_sign_of_a": "7 of 7", "same_strongest_shell": true, "mean_change_in_the_largest_principal_value_percent": 17}, "PBEsol": {"overlap_of_the_atoms'_spins": 0.63, "shells_with_the_same_sign_of_a": "7 of 7", "same_strongest_shell": true, "mean_change_in_the_largest_principal_value_percent": 23}}, "host_crystal": {"space_group": "I4_1/amd", "primitive_cell_Å": ["3.2906 3.2906 2.9854", "-3.2906 -3.2906 2.9854", "3.2906 -3.2906 -2.9854"], "supercell_matrix": [[3, 1, 1], [-1, 0, 2], [-2, -3, -2]], "nearest_image_Å": 13.7}, "run_times": ["a rough start in PBEsol or PBEsol+U, an HSE06 relaxation, and the couplings in HSE06 and then in the three other methods, in VASP (181 atoms): 15,314 s on 16 vCPUs (AMD EPYC)."]}